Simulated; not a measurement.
{"formula": "CaZn2WN4", "space_group": "Pmn2_1", "property": "large polarons", "method": {"name": "r²SCAN, by Fröhlich's model and Feynman's solution of it, from the band masses, the Born charges and the vibrations at Γ", "program": "dft", "known_error": "In our tests on six simple semiconductors and halides, the electrons' coupling lay within 20% of the value that follows from measurements in five (listed by Devreese, arXiv:cond-mat/0004497) and was half of it in CuCl (whose measured phonon we took from memory), and holes, edges of d or f bands and compounds of Pb, Bi or Po weren't tested."}, "notes": ["Spin–orbit coupling is left out. Where an edge is made of the levels of W, other than s levels, it can change that carrier's mass severalfold, and the other values change with the mass.", "Masses are in electron masses, at the polar phonons' energy from each band edge, and α is the Fröhlich coupling. The model leaves out short-range forces, which can trap a carrier whatever its α.", "Here k is in the reciprocal vectors of the cell that is given.", "The remaining notes are on the crystal's structure and ground state.", "The gap in r²SCAN is typically 20 to 30% too narrow, by our tests."], "values": {"electron_frohlich_coupling": 1.28, "electron_polaron_binding_meV": 83, "electron_polaron_mass_m_e": 1.1, "hole_frohlich_coupling": 1.67, "hole_polaron_binding_meV": 109, "hole_polaron_mass_m_e": 2.0, "mean_longitudinal_polar_phonon_meV": 64}, "structure": {"cell": {"a": 7.142, "b": 5.632, "c": 5.36}, "sites": [["Ca", "2a", 0, 0.1861, 0], ["Zn", "4b", 0.2472, 0.3262, 0.4836], ["W", "2a", 0, 0.8096, 0.4788], ["N", "2a", 0, 0.1388, 0.5475], ["N", "2a", 0, 0.7783, 0.1318], ["N", "4b", 0.2107, 0.6621, 0.6099]], "relaxed_in": "r²SCAN", "starting_structure": "a calculated one from the Alexandria database"}, "ground_state": {"method": "r²SCAN", "program": "dft", "energy_above_hull_meV_per_atom": 4, "magnetic_order": "none"}, "notes_on_the_results": {"notes": ["ε∞ is 5.89 and ε₀ is 12.4, and 1/ε∞ − 1/ε₀, as a mean over directions, is 0.0891. The longitudinal polar modes that screen most lie between 27 and 105 meV. One mean stands for them only roughly.", "Electrons, at Γ: the conductivity mass is 0.87, and α uses ⟨√m⟩² = 0.89. Summed over the polar modes, α is 1.28, and with a mean phonon of 64 meV the length √(ħ/2mω) is 8.2 Å. The polaron is bound by 82.7 meV, and its mass is 1.1.", "Holes, at the zone-boundary point k = (0, 0.5, 0): the conductivity mass is 1.4, and α uses ⟨√m⟩² = 1.5. Summed over the polar modes, α is 1.67, and with a mean phonon of 64 meV the length √(ħ/2mω) is 6.3 Å. The polaron is bound by 109 meV, and its mass is 2.0. With the band's anisotropy, the coupling is taken to add to the polaron's mass as α = 1.88 would in a round band. By direction and band, the masses run from about 0.79 to 2.7 or more, so one mass stands for them only roughly."]}, "run_times": {"this_property": ["r²SCAN DFPT Γ-point phonons, permittivity and Born charges with their ground state (16 atoms, 48 k-points, further k-points of its own for the field's response): 39 s on 16 vCPUs (AMD EPYC).", "r²SCAN single point with band energies, 2 runs (16 atoms, 48 k-points, bands at 56 k-points): 27 to 28 s each on 4 vCPUs (AMD EPYC).", "Together these used 14 vCPU-minutes."]}}